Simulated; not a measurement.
{"material": "amorphous Nb₇₃La₂₀Si₇ oxide", "nominal_atomic_percent": {"La": 6.13, "Nb": 22.36, "O": 69.37, "Si": 2.14}, "how_its_cells_were_made": "The learned potential PET-MAD-S 1.6 cooled 6 melts of about 98 atoms (starting temperature 3300 to 3700 K) at 72 to 82 K/ps, with its pressure corrected to DFT's, to 45% of their starting temperature, and then to 300 K in a few ps. VASP, in r²SCAN+rVV10 without spin, then relaxed each glass's atoms and volume at 0 K. Springs kept the hot anions from pairing. So fast a quench leaves more disorder than a real glass has, and the composition may really crystallise or unmix.", "cell": "Number 1 of 6. One cell's values scatter about the glass's.", "atoms_in_the_cell": {"La": 6, "Nb": 22, "O": 68, "Si": 2}, "structure": {"method": "A learned potential's quench, last relaxed in r²SCAN+rVV10 by our DFT code.", "cubic_cell_side_angstrom": 11.103, "positions_angstrom": {"La": [[5.03, 5.42, 11.02], [8.66, 5.05, 1.92], [9.47, 6.35, 6.02], [5.34, 1.0, 5.75], [2.59, 7.91, 9.26], [2.45, 10.8, 3.08]], "Nb": [[11.06, 4.51, 9.92], [6.27, 7.23, 3.59], [1.06, 5.57, 3.91], [2.53, 3.39, 1.52], [3.86, 7.31, 5.68], [2.12, 1.21, 6.2], [9.6, 9.61, 2.48], [6.13, 8.57, 7.96], [7.29, 1.97, 8.61], [5.83, 2.1, 0.56], [0.65, 8.98, 6.1], [0.79, 0.41, 9.5], [9.11, 9.08, 8.68], [10.33, 2.5, 6.85], [7.8, 5.63, 9.08], [6.36, 10.73, 2.71], [5.65, 4.83, 6.7], [8.61, 10.86, 5.68], [2.02, 4.74, 7.5], [9.34, 1.58, 0.57], [5.61, 4.01, 3.41], [3.81, 2.38, 8.89]], "O": [[5.88, 0.19, 0.99], [1.47, 4.05, 0.15], [4.16, 2.92, 0.12], [7.9, 6.94, 4.26], [9.22, 1.86, 8.31], [9.71, 4.09, 6.43], [7.53, 6.04, 10.82], [10.1, 10.54, 9.08], [3.52, 4.21, 9.1], [5.35, 9.79, 6.93], [7.71, 1.54, 10.64], [7.22, 0.3, 4.33], [9.7, 7.86, 1.64], [5.22, 3.42, 5.16], [5.34, 5.77, 4.69], [5.59, 2.19, 2.56], [9.3, 1.5, 5.59], [2.77, 3.0, 7.16], [3.19, 1.46, 4.74], [1.03, 5.29, 5.99], [1.57, 3.95, 3.15], [2.3, 1.63, 9.72], [7.39, 5.08, 6.53], [11.01, 0.8, 0.1], [1.39, 6.54, 2.3], [2.49, 8.18, 6.75], [8.23, 9.4, 6.84], [2.37, 1.62, 1.74], [9.74, 8.01, 10.14], [6.17, 6.02, 2.17], [5.88, 5.42, 8.66], [0.65, 0.93, 7.7], [6.7, 3.72, 0.76], [0.5, 3.55, 8.33], [7.93, 7.27, 8.05], [8.64, 11.02, 1.64], [4.89, 8.09, 9.24], [0.95, 8.01, 0.26], [8.9, 9.56, 4.15], [2.8, 8.84, 2.03], [4.83, 8.3, 4.42], [1.86, 10.47, 5.5], [0.26, 7.8, 4.8], [9.73, 5.42, 8.86], [9.29, 2.66, 1.97], [0.14, 10.24, 2.68], [4.06, 4.44, 2.15], [5.68, 2.92, 7.57], [5.5, 1.58, 9.64], [3.65, 5.59, 6.83], [5.59, 7.1, 6.73], [10.51, 5.81, 0.3], [7.68, 3.7, 9.06], [3.62, 0.87, 7.47], [10.45, 10.34, 5.93], [1.73, 10.01, 9.51], [10.33, 5.49, 3.8], [4.8, 10.74, 3.58], [1.4, 5.85, 8.93], [0.75, 2.37, 5.63], [7.39, 4.08, 3.55], [7.29, 0.77, 7.09], [7.39, 9.51, 9.25], [9.97, 3.22, 10.63], [3.22, 6.86, 0.3], [6.73, 8.9, 2.56], [2.74, 6.51, 4.48], [10.69, 8.19, 7.48]], "Si": [[2.18, 7.56, 1.33], [10.52, 7.42, 0.3]]}}, "density": {"method": "The volume that VASP's r²SCAN+rVV10 gave after the learned potential's quench.", "known_error": "It was 4% from the measured density (root mean square) in 45 oxide glasses and dense films.", "g_per_cm3": 4.88}, "thermal_conductivity": {"method": "Calculated by the harmonic theory of Allen and Feldman, in r²SCAN+rVV10 without spin, by our plane-wave PAW DFT code. That relaxed the cell's atoms again at its volume, to 0.003 eV/Å, and found its force constants by perturbation theory, at 500 eV and Γ. They were interpolated to 4×4×4 wavevectors, with the long-ranged forces of the Born charges. A mode's diffusivity sums its couplings to the others by the heat flux, and we gave that sum's delta function a Gaussian's standard deviation of 1.1 meV, which is four spacings of the lower half of the modes. The modes have Bose–Einstein statistics, and the structure is frozen at every temperature. Anharmonicity, the long free paths of sound waves, any electrons' heat and a film's interfaces are left out.", "known_error": "It usually reads low, and it failed its check on films. For about 55 bulk oxide glasses at room temperature, it gave a median 0.8 of the measured value, and 0.65 to 1.1 for eight in ten. About a quarter of those were measured as diffusivities, which we multiplied by our own heat capacities. For 19 oxide and nitride films the median was 0.8 too, but that range was 0.5 to 1.6, and it predicted the changes between one laboratory's films no better than assuming none. In–Zn and In–Ga–Zn oxides read 0.45 to 0.75, and no oxide of Hf or Zr could be checked. Other temperatures are nearly unchecked, and the cold values can be much lower still, as Si₃N₄'s was at 100 K.", "at_300_k_w_per_m_k": 0.77, "along_x_y_and_z_at_300_k_w_per_m_k": [0.84, 0.766, 0.703], "by_temperature_w_per_m_k": {"100 K": 0.413, "150 K": 0.554, "200 K": 0.651, "250 K": 0.72, "300 K": 0.77, "400 K": 0.834, "500 K": 0.871, "600 K": 0.894}}, "dielectric_response": {"method": "Perturbation theory in r²SCAN+rVV10 by our DFT code, on a shifted 2×2×2 mesh, with the ions' part from the harmonic modes at Γ. One soft mode can dominate that part in a cell.", "known_error": "These weren't themselves checked against measurements. In 356 oxide cells both constants were a median 2% above those of a method in VASP, whose static constant erred by about 25% against measured oxides. That one was 1.6 to 1.8 times too high for five of nine films with much La or Zr, and only 0.4 to 0.6 of the four highest measured constants, those of Nb₂O₅, SrTa₂O₆, LaLuO₃ and a bismuth borate.", "electronic_dielectric_constant": 4.44, "static_dielectric_constant": 25.7, "mean_born_charges_e": {"La": 4.62, "Nb": 5.84, "O": -2.41, "Si": 4.01}}, "run_times": ["r²SCAN+rVV10 relaxation, perturbation theory with a field and Allen–Feldman sums in our DFT code (98 atoms): 575 s on 16 vCPUs (AMD EPYC)."]}